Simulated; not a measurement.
{"material": "amorphous Al₅₀Si₅₀ oxynitride with 47% N", "family": "silicate glasses and oxynitrides", "design": {"base": "Si", "second": "Al", "second_percent": 50, "third": null, "third_percent": 0, "fourth": null, "fourth_percent": 0, "nitrogen": 47}, "nominal_atomic_percent": {"Al": 20.69, "N": 27.55, "O": 31.07, "Si": 20.69}, "method": "The learned potential PET-MAD-S 1.6 cooled 6 melts of about 102 atoms (starting temperature 3800 to 4100 K) at 83 to 89 K/ps, with its pressure corrected to DFT's, to 45% of their starting temperature, and then to 300 K in a few ps. r²SCAN+rVV10 then relaxed each glass's atoms and volume at 0 K. Springs kept the hot anions from pairing. So fast a quench leaves more disorder than a real glass has, and the composition may really crystallise or unmix. VASP then calculated the cells in r²SCAN+rVV10 at one k-point, without spin. A cell counts as relaxed if no force is over 0.15 eV/Å. A learned potential proposes how the ions follow a strain or a field, and directions in which it slides are pinned. That can leave one cell's modulus a fifth too high. The moduli are Voigt's averages, an upper bound. Neighbours are counted within 1.32 times the cation's usual distance to its three nearest anions, and their means are over the cations. The mean bond length averages each kind of bond's median. The formation energy is from the elements' crystals and molecules, whose runs had their own cutoff and k-meshes, with no correction. The electrons' responses are plain r²SCAN's. The spectrum is of independent electrons on a finer mesh, with the empty bands raised by HSE06's shift. Tauc's line is fitted where α is 30,000 to 200,000 per cm, and no gap is given where it ends well below the cells' lowest transitions. The index is at 633 nm, from ε∞ in a finite field, with that spectrum's dispersion.", "check_against_measurements": {"summary": "Against measurements on dense films and bulk glasses of oxides and oxynitrides, this method's mean error, and its root-mean-square error in a change, were: density 1% low and 5% (45 cases); Young's modulus 18% low and 21% (29 cases); index 1% high and 3% (34 cases); dielectric constant κ 3% low and 37% (76 cases); Tauc gap 13% low and 23% (31 cases, and 1 with no value). Over amorphous materials of all sorts, they were 1% high and 2% for 50 bond lengths, and 1% high and 13% for 53 coordination numbers. No formation energy or thermal conductivity was compared.", "properties": {"density": {"bar": "met", "least_change_taken_as_resolved": "12%"}, "Young's modulus": {"bar": "missed, with an error in a change of 21% (23% among films), against a bar of 11% and 64% for predicting no change", "least_change_taken_as_resolved": "26%"}, "refractive index": {"bar": "missed, with an error in a change of 4.1% among films, against a bar of 3.5% and 19% for predicting no change", "least_change_taken_as_resolved": "7%"}, "dielectric constant κ": {"bar": "missed, with an error in a change of 37% (45% among films), against a bar of 15% and 90% for predicting no change", "least_change_taken_as_resolved": "57%"}, "Tauc gap": {"bar": "missed, with an error in a change of 23%, against a bar of 9% and 39% for predicting no change", "least_change_taken_as_resolved": "26%"}, "mean bond length": {"bar": "missed, with an error in a change of 2.7% among films, against a bar of 2% and 22% for predicting no change", "least_change_taken_as_resolved": "4%"}, "mean coordination number": {"bar": "missed, with an error in a change of 13% (15% among films), against a bar of 10% and 69% for predicting no change", "least_change_taken_as_resolved": "17%"}}}, "density_g_per_cm3": {"mean": 3.008, "standard_error": 0.03, "cells": 6}, "youngs_modulus_gpa": {"mean": 185.293, "standard_error": 4.572, "cells": 6}, "refractive_index": {"mean": 1.826, "standard_error": 0.011, "cells": 4}, "static_dielectric_constant": {"mean": 8.507, "standard_error": 0.309, "cells": 4}, "tauc_gap_ev": {"mean": 5.221, "standard_error": 0.028, "cells": 4}, "mean_coordination": {"mean": 4.183, "standard_error": 0.018, "cells": 6}, "mean_bond_length_angstrom": {"mean": 1.779, "standard_error": 0.002, "cells": 6}, "formation_energy_ev_per_atom": {"mean": -2.131, "standard_error": 0.011, "cells": 6}, "reuss_lower_bound_on_youngs_modulus_gpa": 178.239, "neighbours": {"Al": {"N": {"number": 2.063, "median_distance_angstrom": 1.888}, "O": {"number": 2.286, "median_distance_angstrom": 1.832}}, "N": {"Al": {"number": 1.548, "median_distance_angstrom": 1.888}, "Si": {"number": 1.774, "median_distance_angstrom": 1.726}}, "O": {"Al": {"number": 1.524, "median_distance_angstrom": 1.832}, "Si": {"number": 1.101, "median_distance_angstrom": 1.647}}, "Si": {"N": {"number": 2.365, "median_distance_angstrom": 1.726}, "O": {"number": 1.651, "median_distance_angstrom": 1.647}}}, "spectrum": {"note": "Near and below the gap it includes the defect states that so fast a quench leaves.", "photon_energy_ev": [4.2, 4.7, 5.2, 5.7, 6.2, 6.7, 7.2, 7.7, 8.2], "epsilon_2": [0.0, 0.018, 0.058, 0.142, 0.347, 0.716, 1.201, 1.638, 2.178]}, "notes_on_the_results": {"remarks": ["HSE06's highest filled and lowest empty levels at Γ, which may be a defect's, lie 4.74, 4.30, 4.58, 4.44 eV apart in the cells. It puts the six levels on each side of the gap 0.91 eV further apart, on average, than r²SCAN does.", "Tauc's line is fitted to the cells' mean r²SCAN spectrum of independent electrons, raised by that much, where α is 30,000 to 200,000 cm⁻¹. α first reaches 10,000 cm⁻¹ at 5.35 eV and 100,000 cm⁻¹ at 6.65 eV.", "The cells' own indices are 1.835, 1.852, 1.806, 1.812, and those cells' mean density is 2.982 g/cm³."]}, "run_times": ["melt and quench on the learned potential PET-MAD-S 1.6 (with VASP's single points, to correct its pressure), 6 runs (99 to 104 atoms): 5,234 to 7,136 s each on 4 vCPUs (AMD EPYC, Intel Xeon).", "r²SCAN+rVV10 relaxation in VASP, 6 runs (99 to 104 atoms): 187 to 481 s each on 16 vCPUs (AMD EPYC, Intel Xeon).", "r²SCAN response to a field in VASP, 4 runs (99 to 104 atoms): 371 to 1,134 s each on 16 vCPUs (AMD EPYC, Intel Xeon).", "r²SCAN+rVV10 force constants in VASP, 4 runs (99 to 104 atoms): 394 to 524 s each on 16 vCPUs (AMD EPYC, Intel Xeon).", "r²SCAN+rVV10 elastic constants in VASP, 6 runs (99 to 104 atoms): 667 to 1,562 s each on 16 vCPUs (AMD EPYC, Intel Xeon).", "HSE06 levels in VASP, 4 runs (99 to 104 atoms): 104 to 363 s each on 16 vCPUs (AMD EPYC).", "r²SCAN optical spectrum in VASP, 4 runs (99 to 104 atoms): 367 to 1,193 s each on 16 vCPUs (AMD EPYC)."]}